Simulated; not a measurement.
{"formula": "La2O2ICl", "space_group": "P4mm", "property": "Bader charges", "method": {"name": "r²SCAN, with Bader's analysis of the density", "program": "our DFT code", "known_error": "In our tests on over 100 crystals, our DFT code's and VASP's mean charges of an element differed by 0.01 e in the median, and by about 0.3 e at most, in perchlorates, where our DFT code's match a calculation with all the electrons."}, "notes": ["Sites are numbered by element in the order of the structure's list, and are given only where an element's atoms differ by 0.05 e or more.", "A Bader charge is not an oxidation state: in a salt it's usually smaller, and in an alloy it also counts how the atoms share the space.", "Our own script averages the atoms' charges, and gives any maximum of the density on a bond between two like atoms of a non-metal or metalloid to those atoms.", "The values leave out spin–orbit coupling.", "The remaining notes are on the crystal's structure and ground state.", "The gap in r²SCAN is typically 20 to 30% too narrow, by our tests.", "With spin–orbit coupling a gap in r²SCAN is usually too narrow, so it needn't be nearer the real one than the gap without."], "structure": {"cell": {"a": 4.128, "c": 8.19}, "sites": [["La", "1a", 0, 0, 0], ["La", "1b", 0.5, 0.5, 0.294], ["O", "2c", 0.5, 0, 0.152], ["I", "1a", 0, 0, 0.5315], ["Cl", "1b", 0.5, 0.5, 0.8437]], "relaxed_in": "r²SCAN", "starting_structure": "a calculated one, made by putting other elements into a structure from the Materials Project or the Crystallography Open Database and relaxing it with the learned potential PET-OMat"}, "values": {"mean_charges_e": {"La": 2.1, "O": -1.35, "I": -0.71, "Cl": -0.8}, "charges_of_unlike_sites_e": {"La1": 2.14, "La2": 2.06}, "mean_basin_volumes_Å3": {"La": 19.9, "O": 13.2, "I": 43.7, "Cl": 29.8}}, "ground_state": {"method": "r²SCAN", "program": "our DFT code", "energy_above_hull_meV_per_atom": 23, "magnetic_order": "none"}, "run_times": {"this_property": ["Our DFT code, r²SCAN single point with Bader charges (6 atoms, 294 k-points): 19 s on 4 vCPUs (Intel Xeon)."]}}